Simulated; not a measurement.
{"formula": "La3AgSiSe7", "space_group": "P6_3", "property": "piezoelectric response", "method": {"name": "r²SCAN, from the Berry phases and stresses of strained cells, the Born charges and the vibrations at Γ, at 0 K", "program": "dft", "known_error": "In our tests of r²SCAN on three crystals like wurtzite, d₃₃ was 2 to 20% from the measured one, and a soft crystal's coefficients, or those whose electrons' and atoms' parts largely cancel, can be much further off."}, "notes": ["The coefficients are the independent ones of one domain, in Voigt's notation, with x along a and y in the plane of a and b. e is for a held strain, and d for a free crystal. Both change sign in the inverted crystal.", "The remaining notes are on the crystal's structure and ground state.", "r²SCAN puts Cu's and Ag's filled d levels too high, so such a compound's gap is typically 0.6 to 1.1 eV too narrow, and can close."], "caution": "The crystal's structure or ground state is in some doubt; see the notes after the results.", "values": {"largest_longitudinal_e_C_per_m2": 0.48, "largest_longitudinal_d_pC_per_N": 9.8, "largest_shear_d_pC_per_N": 14.1, "size_of_hydrostatic_d_pC_per_N": 2.3, "largest_longitudinal_g_mV_m_per_N": 64.8, "largest_thickness_coupling_k2_percent": 1.6, "largest_shear_thickness_coupling_k2_percent": 3.2, "largest_clamped_film_e31f_C_per_m2": 0.57, "largest_harvesting_figure_GPa": 2.2, "e_C_per_m2": {"e14": 0.09, "e15": 0.24, "e31": 0.37, "e33": -0.48}, "d_pC_per_N": {"d14": 3.2, "d15": 8.4, "d31": 6.1, "d33": -9.8}, "elastic_constants_GPa": {"C11": 93.6, "C12": 32.5, "C13": 39.7, "C33": 97.4, "C44": 28.2}}, "structure": {"cell": {"a": 10.9, "c": 6.103}, "sites": [["Ag", "2a", 0, 0, 0], ["La", "6c", 0.1247, 0.3578, 0.4606], ["Si", "2b", "1/3", "2/3", 0.8696], ["Se", "2b", "1/3", "2/3", 0.2381], ["Se", "6c", 0.0916, 0.266, 0.9745], ["Se", "6c", 0.1125, 0.5884, 0.7249]], "relaxed_in": "r²SCAN", "starting_structure": "a measured one from the Crystallography Open Database"}, "ground_state": {"method": "r²SCAN", "program": "dft", "energy_above_hull_meV_per_atom": 0, "magnetic_order": "none"}, "notes_on_the_results": {"notes": ["The longitudinal e is largest in size along c, at −0.48 C/m². Of that, −0.16 comes from the electrons with the atoms held, and −0.32 from the atoms' shifts, to which the vibration at 121 cm⁻¹ (53% La and 46% Se, by kinetic energy) gives −0.28.", "A plate's most nearly longitudinal thickness vibration has a coupling k² of up to 1.6%, with the plate's normal along c. Along it, the static permittivity with the cell held is 16.1, and the stiffness against stretching is 97 GPa. A shear thickness vibration's k² is up to 3.2%, with the normal along any direction 29° from c. Its motion is along (x, y, z) = (0.83, 0.34, −0.44) if the normal lies between x and z, with an e of 0.36 C/m² in size and a stiffness at zero field of 28.1 GPa. The static permittivity along that normal is 16.0.", "In a film that its substrate holds in the plane, the transverse coefficient e₃₁,f, which is the charge on its faces for a stretch in the plane, is up to 0.57 C/m² in size, with the film's normal along c. With that normal, e₃₁,f is +0.57 C/m² for any stretch in the plane. Of the +0.57, +0.13 comes from the electrons with the atoms held, and +0.44 from the atoms' shifts, to which the vibration at 121 cm⁻¹ (53% La and 46% Se, by kinetic energy) gives +0.25. The harvesting figure e₃₁,f²/ε is up to 2.2 GPa, with the normal along c, where the film's relative permittivity is 16.4.", "In size, the largest longitudinal d is 9.8 pC/N, along c. The largest voltage coefficient g of a plate with electrodes on its faces, which is d over the free crystal's permittivity, both along its normal, is 64.8 mV m/N, along c. The largest shear coefficient of any cut is 14.1 pC/N in size, with the field along any direction 32° from c, and the shear in a plane that contains the field. The hydrostatic coefficient, which is the polarisation that an equal pressure on all sides gives, is 2.3 pC/N in size. For a field along the polar axis, in whichever sense gives the larger result, the least of the three principal strain coefficients is −6.1 pC/N.", "The remaining notes are on the crystal's structure and ground state.", "Its volume ends 8% larger than in the measured structure from which it began, which is beyond the usual error."]}, "run_times": {"this_property": ["r²SCAN DFPT Γ-point phonons, permittivity and Born charges with their ground state (24 atoms, 45 k-points, further k-points of its own for the field's response): 3.1 min on 16 vCPUs (AMD EPYC).", "r²SCAN single point with Berry-phase polarisation, 3 runs (24 atoms, 36 k-points): 61 to 67 s each on 4 vCPUs (Intel Xeon), summing to 3.1 min.", "r²SCAN single point with Berry-phase polarisation, 2 runs (24 atoms, 36 k-points): 48 to 68 s each on 16 vCPUs (Intel Xeon).", "Together these used 94 vCPU-minutes."]}}